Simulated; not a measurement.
{"formula": "GdZn12", "space_group": "I4/mmm", "property": "Bader charges", "method": {"name": "r²SCAN, with Bader's analysis of the density", "program": "our DFT code", "known_error": "In our tests on over 100 crystals, our DFT code's and VASP's mean charges of an element differed by 0.01 e in the median, and by about 0.3 e at most, in perchlorates, where our DFT code's match a calculation with all the electrons."}, "notes": ["Sites are numbered by element in the order of the structure's list, and are given only where an element's atoms differ by 0.05 e or more.", "A Bader charge is not an oxidation state: in a salt it's usually smaller, and in an alloy it also counts how the atoms share the space.", "Our own script averages the atoms' charges, and gives any maximum of the density on a bond between two like atoms of a non-metal or metalloid to those atoms.", "Electrons between the atoms, as in an electride, count as an atom's unless the density has a maximum there.", "The remaining notes are on the crystal's structure and ground state.", "r²SCAN can choose the wrong magnetic order in a metal."], "values": {"mean_charges_e": {"Gd": 1.46, "Zn": -0.12}, "charges_of_unlike_sites_e": {"Zn1": -0.14, "Zn2": -0.05, "Zn3": -0.17}, "mean_basin_volumes_Å3": {"Gd": 18.1, "Zn": 14.9}}, "structure": {"cell": {"a": 8.777, "c": 5.121}, "sites": [["Gd", "2a", 0, 0, 0], ["Zn", "8f", 0.25, 0.25, 0.25], ["Zn", "8i", 0.355, 0, 0], ["Zn", "8j", 0.2809, 0.5, 0]], "relaxed_in": "r²SCAN", "starting_structure": "a calculated one from the Open Quantum Materials Database"}, "ground_state": {"method": "r²SCAN", "program": "our DFT code", "energy_above_hull_meV_per_atom": 6, "magnetic_order": "antiferromagnetic"}, "run_times": {"this_property": ["Our DFT code, r²SCAN single point with Bader charges (26 atoms, 250 k-points, spin-polarised): 2.8 min on 16 vCPUs (AMD EPYC)."]}}